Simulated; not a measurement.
{"material": "amorphous Ga₆₇In₁₈Zn₉Al₆ oxide", "nominal_atomic_percent": {"Al": 2.44, "Ga": 27.29, "In": 7.33, "O": 59.27, "Zn": 3.67}, "how_its_cells_were_made": "The learned potential PET-MAD-S 1.6 cooled 6 melts of about 101 atoms (starting temperature 2900 to 3300 K) at 64 to 73 K/ps, with its pressure corrected to DFT's, to 45% of their starting temperature, and then to 300 K in a few ps. VASP, in r²SCAN+rVV10 without spin, then relaxed each glass's atoms and volume at 0 K. Springs kept the hot anions from pairing. So fast a quench leaves more disorder than a real glass has, and the composition may really crystallise or unmix.", "cell": "Number 3 of 6. One cell's values scatter about the glass's.", "atoms_in_the_cell": {"Al": 2, "Ga": 27, "In": 7, "O": 58, "Zn": 4}, "structure": {"method": "A learned potential's quench, last relaxed in r²SCAN+rVV10 by our DFT code.", "cubic_cell_side_angstrom": 10.639, "positions_angstrom": {"Al": [[1.51, 1.16, 1.39], [3.25, 8.02, 10.21]], "Ga": [[2.42, 1.31, 4.32], [0.13, 4.51, 10.01], [0.55, 2.26, 6.39], [0.71, 9.68, 4.66], [6.75, 9.36, 5.91], [5.58, 4.52, 8.56], [3.86, 2.41, 6.81], [10.1, 9.83, 1.37], [1.7, 5.67, 4.7], [7.53, 0.82, 2.33], [10.05, 2.18, 3.47], [5.63, 9.3, 1.31], [3.47, 10.03, 6.79], [9.33, 4.92, 5.28], [8.18, 7.18, 0.63], [6.82, 5.43, 6.3], [0.15, 7.64, 9.82], [2.97, 3.25, 9.9], [4.38, 0.09, 9.58], [6.03, 7.3, 3.33], [10.07, 5.52, 2.54], [2.7, 8.98, 2.15], [8.66, 7.38, 7.92], [8.53, 2.89, 7.95], [9.08, 8.16, 4.24], [2.19, 5.59, 1.86], [4.91, 5.6, 0.71]], "In": [[1.41, 5.91, 7.71], [7.93, 0.32, 10.0], [5.87, 8.03, 8.81], [6.79, 2.34, 5.02], [7.83, 3.78, 0.42], [4.74, 2.02, 1.7], [4.79, 4.52, 4.06]], "O": [[0.58, 4.92, 1.1], [4.67, 6.97, 10.18], [8.33, 1.65, 3.71], [5.72, 2.9, 3.19], [7.23, 8.44, 4.35], [5.4, 5.75, 2.43], [3.9, 0.85, 7.89], [8.2, 10.08, 1.4], [9.94, 10.55, 10.2], [6.03, 4.51, 10.36], [7.17, 4.12, 7.77], [5.55, 6.16, 7.61], [0.31, 1.08, 7.72], [4.85, 8.96, 6.07], [6.08, 9.92, 10.09], [2.72, 6.31, 6.14], [3.84, 0.79, 5.31], [0.39, 5.38, 5.94], [10.5, 1.4, 1.92], [10.23, 6.0, 9.03], [2.24, 2.76, 5.88], [9.05, 6.37, 3.87], [7.21, 1.92, 0.82], [8.59, 5.46, 1.27], [4.23, 1.75, 10.42], [9.4, 3.25, 9.68], [9.9, 9.02, 5.67], [7.67, 7.12, 9.52], [1.4, 10.03, 1.17], [7.33, 8.73, 7.49], [9.9, 7.92, 0.75], [3.85, 9.51, 0.59], [9.61, 3.21, 6.49], [4.65, 8.6, 2.98], [1.58, 4.19, 8.93], [10.16, 3.98, 3.7], [2.64, 7.34, 1.23], [3.9, 9.05, 8.7], [6.47, 0.35, 5.21], [5.73, 0.24, 2.35], [7.72, 1.32, 8.24], [2.75, 1.73, 2.55], [5.65, 6.26, 4.94], [1.0, 6.45, 3.17], [1.62, 2.13, 10.57], [1.87, 7.39, 9.28], [2.32, 9.88, 3.73], [6.76, 7.83, 1.58], [4.04, 3.58, 8.37], [5.12, 3.4, 5.88], [7.57, 4.26, 5.03], [8.45, 6.28, 6.51], [0.52, 1.19, 4.71], [10.19, 9.25, 3.18], [2.82, 4.76, 3.52], [1.75, 9.62, 6.34], [10.03, 8.47, 8.39], [3.39, 4.48, 0.71]], "Zn": [[4.87, 10.21, 4.16], [0.07, 9.86, 7.36], [0.16, 1.45, 9.56], [4.38, 7.1, 6.19]]}}, "density": {"method": "The volume that VASP's r²SCAN+rVV10 gave after the learned potential's quench.", "known_error": "It was 4% from the measured density (root mean square) in 45 oxide glasses and dense films.", "g_per_cm3": 5.42}, "thermal_conductivity": {"method": "Calculated by the harmonic theory of Allen and Feldman, in r²SCAN+rVV10 without spin, by our plane-wave PAW DFT code. That relaxed the cell's atoms again at its volume, to 0.003 eV/Å, and found its force constants by perturbation theory, at 500 eV and Γ. They were interpolated to 4×4×4 wavevectors, with the long-ranged forces of the Born charges. A mode's diffusivity sums its couplings to the others by the heat flux, and we gave that sum's delta function a Gaussian's standard deviation of 1.1 meV, which is four spacings of the lower half of the modes. The modes have Bose–Einstein statistics, and the structure is frozen at every temperature. Anharmonicity, the long free paths of sound waves, any electrons' heat and a film's interfaces are left out.", "known_error": "It usually reads low, and it failed its check on films. For about 55 bulk oxide glasses at room temperature, it gave a median 0.8 of the measured value, and 0.65 to 1.1 for eight in ten. About a quarter of those were measured as diffusivities, which we multiplied by our own heat capacities. For 19 oxide and nitride films the median was 0.8 too, but that range was 0.5 to 1.6, and it predicted the changes between one laboratory's films no better than assuming none. In–Zn and In–Ga–Zn oxides read 0.45 to 0.75, and no oxide of Hf or Zr could be checked. Other temperatures are nearly unchecked, and the cold values can be much lower still, as Si₃N₄'s was at 100 K.", "at_300_k_w_per_m_k": 0.849, "along_x_y_and_z_at_300_k_w_per_m_k": [0.87, 0.759, 0.917], "by_temperature_w_per_m_k": {"100 K": 0.478, "150 K": 0.63, "200 K": 0.731, "250 K": 0.8, "300 K": 0.849, "400 K": 0.909, "500 K": 0.943, "600 K": 0.963}}, "dielectric_response": {"method": "Perturbation theory in r²SCAN+rVV10 by our DFT code, on a shifted 2×2×2 mesh, with the ions' part from the harmonic modes at Γ. One soft mode can dominate that part in a cell.", "known_error": "These weren't themselves checked against measurements. In 356 oxide cells both constants were a median 2% above those of a method in VASP, whose static constant erred by about 25% against measured oxides. That one was 1.6 to 1.8 times too high for five of nine films with much La or Zr, and only 0.4 to 0.6 of the four highest measured constants, those of Nb₂O₅, SrTa₂O₆, LaLuO₃ and a bismuth borate.", "electronic_dielectric_constant": 3.71, "static_dielectric_constant": 12.7, "mean_born_charges_e": {"Al": 2.79, "Ga": 2.95, "In": 3.13, "O": -2.0, "Zn": 2.12}}, "run_times": ["r²SCAN+rVV10 relaxation, perturbation theory with a field and Allen–Feldman sums in our DFT code (98 atoms): 1,055 s on 16 vCPUs (Intel Xeon)."]}